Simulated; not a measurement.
{"film": "Rh", "face": "Rh(111)", "precursor": "Rh(CH2CHCH2)3", "co_reactants": ["O2", "H2"], "about": "A calculated cycle of thermal atomic layer deposition (ALD), in growth on one face of the film itself, so it says nothing of nucleation on another material. Its values are calculated, and use a measurement only where they say so. The precursor and the process may never have been tried, and volatility wasn't calculated. * marks an adsorbed species, (g) a gas and (s) a solid. Formulas show which atoms are joined, and no multiple bonds.", "caveat": "In rev-vdW-DF2's tests of this slab with Cl, CO and an adatom, a finer k-mesh than the energies' moved an energy of adsorption by up to 0.01 eV (0.6%), a wider cell (where the site was the same) by 0.04 eV (2.1%), and more held layers by 0.06 eV (3.0%), where the percentages are of those energies' mean size. The clean slab has no moment in rev-vdW-DF2, but r²SCAN+rVV10 has a magnetic state that is 3 meV an atom lower, which isn't used.", "series": ["Thermal ALD on Rh(111) with O2 and then H2, in which the metal's precursor changes", "Thermal ALD on Rh(111) from Rh(CH2CHCH2)3, in which the co-reactant changes", "Thermal ALD from Rh(CH2CHCH2)3 and O2 and then H2, in which the film or its face changes"], "conditions": "Rh(CH2CHCH2)3 at 10 Pa for 2 s, then O2 at 100 Pa for 10 s, then H2 at 100 Pa for 10 s, each followed by 5 s in vacuum.", "method": {"slab": "The slab was cut from the crystal at rev-vdW-DF2's lattice (a = 3.811 Å), and is 6.6 Å thick, with its lowest 50% of atoms held.", "dft": "Plane-wave PAW DFT in our DFT code. Each adsorbed fragment and each step was calculated alone on a slab about 11 to 14 Å wide. Learned potentials proposed poses and paths, and rev-vdW-DF2 gave the structures and the adsorbates' harmonic vibrations. r²SCAN+rVV10, optB88-vdW and RPBE are single points on those. optB88-vdW is close kin to rev-vdW-DF2, so their agreement shows little. RPBE has no dispersion, and can leave a molecule unbound on those structures, which acts as a false barrier to its landing, so its kinetics means little for bulky precursors.", "network": "The steps were listed by rule: the loss of each ligand, the scissions of small fragments, chosen transfers of H and of ligands, and the ways to volatile products. A step outside that list may be faster. A metal complex or silane that any of our cycles doses is taken only in the pose in which it lands, even where a step makes it on the face. Some have a form that is lower by 0.2 to about 2 eV, so such a step can be far too slow. A larger ligand breaks down only by the one or two routes that a rough search with the learned potential PET-MAD found easiest, and takes H in one order. That choice matters: for one Ru precursor, adding other cycles' carbon fragments cut the growth 7 to 600 times, and the precursor's own deposition thousands of times.", "rates": "Harmonic transition-state theory, on the adsorbates' own modes less a saddle's lowest, with those under 50 cm⁻¹ raised to that, and ideal gases with their full entropy. There's no tunnelling, and equivalent paths count once. Diffusion and a molecule's landing in its adsorbed state are assumed to have no barrier. An atom joins or leaves a solid, with no barrier, as a bare adatom. On a flat face a lone one usually lies well above the solid, so the last ligand may leave more easily at a real step or island. A metal atom can also do so with one of the face's O, as at a kink, and in a further run with one halogen. Either can give etching, which may or may not be real. Where DFT's layers of a compound film's own elements, or of Al or Zn, gather into islands, atoms also pass straight between those and the solids, which can speed etching as well as growth, though a step's values are a lone adatom's. Other atoms first have to leave theirs.", "simulation": "Our own mean-field rate equations, with 15 sites a nm² and nothing fitted to measurements, ran from the clean face for up to 100 cycles. Residues can go on building up for thousands, so even a growth that isn't marked as still changing may later fall, or stop. By-products never return, one with a metal, Si or B but no C or H leaves no faster than its vapour pressure in that functional allows (where it isn't also a reactant, and the calculated solids and 100 Pa of O2 can make it up; RPBE's is often many powers of ten above the others', and can give false etching), and the face keeps its structure. In a cycle, residues stay on top and block the face, and a solid that their chemical potentials favour is only noted. The precursor was also run by itself, on the steps that all its cycles on this face share, and once more with its metal's carbides, nitrides, oxides and phosphides free to grow and one atomic layer of the film within reach. Any carbon of its own can also become graphite, with no barrier, in a third such run, and in no other. In those three its own O, and its N except on a nitride, are crowded as its other fragments are. No other solid has a surface of its own, so the model can miss the growth of an oxide that ends a real window. The cycles ended sooner only where they repeated exactly, or were very slow to integrate. Any others are marked as still changing if their deposit varied by over 5% plus 0.005 atoms a nm² in the last 30, unless they swing. A swing's mean can depend on the time steps. Bare foreign adatoms that are under 1e-20 a site name no solid, unless the face also holds islands of them, or bare carbon chains.", "crowding": "A fragment's binding weakens as in DFT's layers of it, or of one with the same two or more atoms other than H, and steeply beyond the densest, which a small cell can make too sharp for a large ligand. Any other, and NH3, is raised by the layer's spreading pressure times its van der Waals footprint, and if it's volatile by at most its binding. Any attraction in DFT's layers is left out, unless single atoms gather into islands. A gas with a calculated vapour pressure counts as volatile above 1e-4 Pa, a sharp switch that can itself start or stop the growth. Only this cycle's own layers lend their curves, so another cycle on this face may crowd the same fragment differently. A molecule that may lie on top of the layer takes almost no room, so one that evaporates slowly can pile up past a layer. A metal complex's saddle is raised as its reactants are, and any other by the mean of its two sides. There are no hydrogen bonds between unlike species, so NH3 and H2O are hindered too much. In 5678 of our rev-vdW-DF2 calculations of a fragment or a saddle in a layer of another, made after this rule was chosen, the mean rise was 0.52 eV, and 0.80 eV by this rule, whose mean error was 0.50 eV (77% of the rises' mean size). 40% of those layers were of O, CO, Cl or F, and 75% on pure metals. A full layer can jam, since a step's products need their whole size in it, which can give a false lack of growth. Growth can be very sensitive to those sizes: making one residue 7% smaller cut one cycle's a hundredfold, and giving fragments that differ only in H their own sizes, in place of one, moved some onsets by over 200 K, in several functionals alike. The model also assumes that H crowds only H, that bare metal atoms crowd only each other, that a co-reactant's own O, N, halogen, Si, B, Al or Zn species crowd only each other (but for O beside a halide or oxide precursor), and that all the rest crowd each other. In DFT's layers those groups do crowd each other. The assumption stands in for a real layer's defects and for reactions on top of it, so the groups' amounts can add up to more than a real face holds. One further run has a single group. Where a layer was calculated in two cells, and its lone fragment binds more strongly in the wider one than in the narrower, that gain is left out, as is any smaller repulsion."}, "checks_against_measurements": ["This model missed our pass mark against published processes (70% of each outcome right, and temperatures within 50 K, better than guessing their median and 75% in order). So did an earlier version, whose cases guided its changes. It ran at its own doses, on flat faces, and is fitted to no case, but wasn't built blind to any. Growth counted, self-limited or not, at any temperature that the paper tried, unless one foreign solid stayed favoured. The figures are rev-vdW-DF2's. Its new cases are too few for a pass. Of 6 processes that grew the metal, it grew it in 3, but all of those are just old cases with one more dose. In 6 that grew an oxide or a nitride, it grew no metal, but nothing else either. For 7 precursors, its temperatures of decomposition were a mean 219 K from the published ones (42% of the absolute temperature; +162 K with its sign), or 120 K (23%; +40 K) if their carbon can become graphite, against 85 K for guessing their median. Many of the published ones are only upper bounds, and one is disputed. On the old cases, which are no test of the changes, it grew the metal in 19 of the 24 that did (RPBE in 4, and rev-vdW-DF2 in 2 if every adsorbate crowds every other), and wrongly in 3 of the 11 that didn't. It was off by 78 K (16%; +58 K) in 18 lowest reported temperatures of growth, against 47 K for guessing, and by 267 K (50%; +255 K) in 8 of decomposition, or 126 K (24%; +37 K) with graphite, against 86 K. Temperatures outside 50 to 650 °C count as those ends, and without graphite 9 of the 15 precursors didn't decompose below 650 °C. Most of the processes that grew the metal burn the ligands of Ru, Rh or Ir, and none confirms the model's growth from a chloride, or of a silicide or an aluminide.", "Against the tabulated enthalpies of 26 whole reactions of 12 precursors (halides, carbonyls and RuO₄), for each molecule of precursor, the mean absolute error was 1.57 eV (47% of the mean size) in rev-vdW-DF2, 1.59 (47%) in r²SCAN+rVV10, 1.94 (57%) in optB88-vdW and 1.76 (52%) in RPBE. Every one was too far uphill in every method, so the methods' spread doesn't show this error. VASP repeated three of them in all but RPBE, and was a further 0.05 to 0.36 eV uphill (2% to 13% of the error). In rev-vdW-DF2, 93 differences between them of over 0.3 eV (5.1 on average) were 15% off, and 95% had the right sign. So rev-vdW-DF2 missed our pass mark (0.5 eV and 15%). For 3 that burn two precursors' ligands, the mean absolute error was 5.53 eV (8.9% of the mean size) in rev-vdW-DF2, 4.46 (7.1%) in r²SCAN+rVV10, 5.67 (9.1%) in optB88-vdW and 4.88 (7.8%) in RPBE. So rev-vdW-DF2 missed our pass mark (the same).", "Against 15 barriers of small molecules on Ru, Rh, Ir and NiAl, derived from measurements (three are those of functionals that match molecular beams, one of them RPBE), the mean absolute error was 0.41 eV (46% of the mean size) in rev-vdW-DF2, 0.50 (55%) in r²SCAN+rVV10, 0.35 (39%) in optB88-vdW and 0.16 (18%) in RPBE. On average rev-vdW-DF2 put the 7 from the gas 0.56 eV (77%) too low, the 5 splittings on the surface 0.29 eV (31%) too low and the 3 recombinations 0.28 eV (22%) too high. In rev-vdW-DF2, 29 differences between them of over 0.2 eV (0.87 on average) were 58% off, and 86% had the right sign. So rev-vdW-DF2 missed our pass mark (0.2 eV and 25%, with differences under 50% off and 85% right in sign). RPBE met it. Trends between faces are barely tested. No measured case had a halogen, a precursor or a large ligand, or was on Mo or a silicide.", "Against 9 binding energies of H, O and small molecules on Ru, Rh and Ir, derived from measurements, the mean absolute error was 0.33 eV (29% of the mean size) in rev-vdW-DF2, 0.49 (43%) in r²SCAN+rVV10, 0.33 (29%) in optB88-vdW and 0.29 (25%) in RPBE. In rev-vdW-DF2, all of them were too strong. RPBE's error is mostly that of NH₃ and two alkanes, which it binds too weakly or not at all. In rev-vdW-DF2, 7 differences between them of over 0.2 eV (0.61 on average) were 25% off, and 100% had the right sign. So rev-vdW-DF2 missed our pass mark (0.2 eV and 25%, with differences under 50% off and 85% right in sign). Trends between faces are barely tested. No measured case had a halogen, a precursor or a large ligand, or was on Mo or a compound."], "this_network": {"fragments": 59, "steps": {"with a saddle": 117, "with an estimated top": 3, "left out for want of a value": 1}, "layers": 11, "left_out": ["CH2* + O* → CH* + OH*"]}, "how_steps_are_given": "Each functional's list is the reaction energy and the barrier (electronic, in eV), and log10 of the rate constant per second at 200, 300 and 400 °C. All are for the bare face, and count from reactants that lie apart, so crowding changes them. A rate is the constant times each reactant's coverage, and a landing's is for one site at its dose's pressure. The bonds and the prefactor are rev-vdW-DF2's, and the prefactor goes with the electronic barrier at 300 °C. The lists of fastest steps rank only scissions, chosen transfers and desorption, and not additions or most other reverse steps, which may be faster.", "cycle": {"simulation": "rev-vdW-DF2's at 275 °C", "outcome": "self-limited growth", "its last cycle's balance for each Rh atom, to two figures, without traces but with side reactions, which an endless supply of gas can make huge": "Rh(CH2CHCH2)3(g) + 3.9 H2(g) + 15 O2(g) → Rh(s) + 9 CO2(g) + 11 H2O(g)", "route": "One closed route along that cycle's net flows, for one unit of Rh. Others run beside it, so its net reaction needn't be the balance. On balance this route takes up no H2.", "net": {"reaction": "Rh(CH2CHCH2)3(g) + 51/4 O2(g) → Rh(s) + 9 CO2(g) + 15/2 H2O(g)", "electronic energy, and free energy at 200, 300 and 400 °C with each gas at 1 bar, in eV": {"rev-vdW-DF2": [-54.43, -55.64, -55.97, -56.3], "r²SCAN+rVV10": [-53.91, -55.12, -55.45, -55.78], "optB88-vdW": [-54.33, -55.54, -55.87, -56.2], "RPBE": [-53.53, -54.73, -55.06, -55.39]}, "agreement": "The functionals agree on the sign at 300 °C, where they differ by up to 0.91 eV, or 2% of its mean size.", "by_other_methods": {"about": "Enthalpy at 298 K, partly from measurement. The gases and the solid's free atoms are in each method, in Gaussians, with rev-vdW-DF2's vibrations. The atoms condense by their elements' measured enthalpies of sublimation (CRC Handbook, 2000), and a compound forms from its elements in rev-vdW-DF2. It has no spin–orbit coupling, whose lowering of a heavy atom would put deposition further downhill. No rate or simulation uses it. Against the tabulated enthalpies of 12 reductions of gaseous halides and oxides by H₂, the mean absolute error was 0.46 eV (20% of the mean size) in ωB97M-V, 0.55 (23%) in ωB97M(2) and 0.35 (15%) in CCSD(T). So ωB97M-V missed our pass mark (0.5 eV and 15%). On the 26 reactions by which the slabs' methods were checked, the mean absolute error was 0.72 eV (21% of the mean size) in ωB97M-V, 0.85 (25%) in ωB97M(2) and 0.32 (9.4%) in CCSD(T). On the 3 that burn ligands, the mean absolute error was 1.68 eV (2.7% of the mean size) in ωB97M-V, 1.68 (2.7%) in ωB97M(2) and 0.32 (2.1%) in CCSD(T) (on the 1 that gave a value). No scored case had Rh or Ir.", "enthalpy_at_25_°C_eV": {"CCSD(T)": -57.81, "ωB97M-V": -57.28, "ωB97M(2)": -56.8}}}, "doses": [{"dose": "Rh(CH2CHCH2)3", "sum": "Rh(CH2CHCH2)3(g) → Rh(s) + 3 CCHC* + 6 H2(g)", "steps": [{"step": "Rh(CH2CHCH2)3(g) → Rh(CH2CHCH2)3*", "rev-vdW-DF2": [-2.86, 0.0, 3.7, 3.7, 3.7], "r²SCAN+rVV10": [-3.39, 0.0, 3.7, 3.7, 3.7], "optB88-vdW": [-2.84, 0.0, 3.7, 3.7, 3.7], "RPBE": [-0.22, 0.0, 0.7, 0.2, -0.1]}, {"step": "Rh(CH2CHCH2)3* → Rh(CH2CHCH2)2* + CH2CHCH2*", "rev-vdW-DF2": [-0.93, 0.0, 13.0, 13.1, 13.1], "r²SCAN+rVV10": [-1.04, 0.0, 13.0, 13.1, 13.1], "optB88-vdW": [-0.96, 0.02, 13.0, 13.1, 13.1], "RPBE": [-1.23, 0.0, 13.0, 13.1, 13.1], "bonds_at_the_saddle": "Rh–C 2.63 Å", "log10_prefactor": 13.1}, {"step": "Rh(CH2CHCH2)2* → Rh(CH2CHCH2)(CH2CHCH)* + H*", "rev-vdW-DF2": [-0.5, 0.34, 9.9, 10.4, 10.7], "r²SCAN+rVV10": [-0.62, 0.27, 10.7, 11.0, 11.3], "optB88-vdW": [-0.41, 0.45, 8.8, 9.4, 9.9], "RPBE": [-0.34, 0.49, 8.4, 9.1, 9.6], "bonds_at_the_saddle": "C–H 1.39 Å", "log10_prefactor": 13.4}, {"step": "Rh(CH2CHCH2)(CH2CHCH)* → Rh(CH2CHCH2)* + CH2CHCH*", "rev-vdW-DF2": [0.38, 0.4, 9.1, 9.8, 10.4], "r²SCAN+rVV10": [0.45, 0.46, 8.5, 9.4, 10.0], "optB88-vdW": [0.4, 0.43, 8.8, 9.6, 10.2], "RPBE": [0.1, 0.2, 11.3, 11.6, 11.9], "bonds_at_the_saddle": "Rh–C 3.12 Å", "log10_prefactor": 13.4}, {"step": "Rh(CH2CHCH2)* → Rh* + CH2CHCH2*", "rev-vdW-DF2": [0.16, 0.38, 8.5, 9.1, 9.5], "r²SCAN+rVV10": [0.1, 0.34, 9.0, 9.5, 9.8], "optB88-vdW": [0.17, 0.41, 8.1, 8.8, 9.2], "RPBE": [0.56, 0.82, 3.8, 5.2, 6.2], "bonds_at_the_saddle": "Rh–C 2.18 Å", "log10_prefactor": 12.4}, {"step": "CH2CHCH2* → CH2CHCH* + H*", "times": "2", "rev-vdW-DF2": [0.06, 0.53, 8.2, 9.0, 9.5], "r²SCAN+rVV10": [0.0, 0.5, 8.6, 9.3, 9.8], "optB88-vdW": [0.17, 0.66, 6.9, 7.9, 8.6], "RPBE": [0.19, 0.68, 6.7, 7.7, 8.4], "bonds_at_the_saddle": "C–H 1.60 Å", "log10_prefactor": 13.7}, {"step": "CH2CHCH* → CH2CHC* + H*", "times": "3", "rev-vdW-DF2": [-0.22, 0.32, 10.7, 11.1, 11.4], "r²SCAN+rVV10": [-0.28, 0.3, 10.9, 11.3, 11.5], "optB88-vdW": [-0.15, 0.4, 9.9, 10.4, 10.8], "RPBE": [-0.17, 0.38, 10.1, 10.6, 11.0], "bonds_at_the_saddle": "C–H 1.57 Å", "log10_prefactor": 13.9}, {"step": "CH2CHC* → CHCHC* + H*", "times": "3", "rev-vdW-DF2": [0.02, 0.55, 8.4, 9.2, 9.8], "r²SCAN+rVV10": [-0.09, 0.49, 9.1, 9.8, 10.3], "optB88-vdW": [0.13, 0.66, 7.2, 8.2, 9.0], "RPBE": [0.15, 0.68, 7.0, 8.1, 8.9], "bonds_at_the_saddle": "C–H 1.58 Å", "log10_prefactor": 14.1}, {"step": "CHCHC* → CCHC* + H*", "times": "3", "rev-vdW-DF2": [0.23, 0.75, 6.4, 7.6, 8.4], "r²SCAN+rVV10": [0.19, 0.75, 6.4, 7.6, 8.4], "optB88-vdW": [0.32, 0.84, 5.5, 6.8, 7.8], "RPBE": [0.29, 0.81, 5.8, 7.1, 8.0], "bonds_at_the_saddle": "C–H 1.63 Å", "log10_prefactor": 14.2}, {"step": "2 H* → H2*, with no saddle by assumption", "times": "6", "note": "Many starts of H2* fell apart as they relaxed on the learned potential PET-MAD, so the simulation lets it split and rejoin with no saddle, beside any path that has one. DFT didn't test that.", "reaction_energy_eV": {"rev-vdW-DF2": 0.57, "r²SCAN+rVV10": 0.62, "optB88-vdW": 0.53, "RPBE": 0.53}}, {"step": "H2* → H2(g)", "times": "6", "rev-vdW-DF2": [0.47, 0.47, 9.4, 10.2, 10.7], "r²SCAN+rVV10": [0.65, 0.65, 7.4, 8.6, 9.3], "optB88-vdW": [0.39, 0.39, 10.3, 10.9, 11.3], "RPBE": [0.22, 0.22, 12.0, 12.3, 12.6], "log10_prefactor": 14.3}, {"step": "Rh* → Rh(s)", "reaction_energy_eV": {"rev-vdW-DF2": -1.55, "r²SCAN+rVV10": -1.62, "optB88-vdW": -1.47, "RPBE": -1.36}}]}, {"dose": "O2", "sum": "3 CCHC* + 51/4 O2(g) → 9 CO2(g) + 3/2 H2O(g) + 6 O*", "steps": [{"step": "CCHC* → CHC* + C*", "times": "3", "rev-vdW-DF2": [-0.02, 1.13, 2.1, 4.2, 5.6], "r²SCAN+rVV10": [-0.18, 1.13, 2.2, 4.2, 5.6], "optB88-vdW": [0.04, 1.13, 2.2, 4.2, 5.6], "RPBE": [0.07, 1.18, 1.6, 3.7, 5.2], "bonds_at_the_saddle": "C–C 2.15 Å", "log10_prefactor": 14.1}, {"step": "O2(g) → O2*", "times": "51/4", "rev-vdW-DF2": [-1.7, 0.0, 5.2, 5.1, 5.1], "r²SCAN+rVV10": [-1.71, 0.0, 5.2, 5.1, 5.1], "optB88-vdW": [-1.73, 0.0, 5.2, 5.1, 5.1], "RPBE": [-0.92, 0.0, 5.2, 5.1, 5.1]}, {"step": "O2* → 2 O*", "times": "51/4", "rev-vdW-DF2": [-2.72, 0.09, 12.3, 12.4, 12.5], "r²SCAN+rVV10": [-2.93, 0.15, 11.6, 11.9, 12.0], "optB88-vdW": [-2.72, 0.08, 12.4, 12.5, 12.6], "RPBE": [-2.58, 0.11, 12.0, 12.2, 12.3], "bonds_at_the_saddle": "O–O 1.65 Å", "log10_prefactor": 13.2}, {"step": "CHC* + O* → CHCO*", "times": "3", "rev-vdW-DF2": [-0.22, 1.61, -4.2, -1.2, 0.9], "r²SCAN+rVV10": [-0.03, 1.78, -6.0, -2.7, -0.3], "optB88-vdW": [-0.32, 1.57, -3.7, -0.8, 1.3], "RPBE": [-0.56, 1.57, -3.8, -0.9, 1.2], "bonds_at_the_saddle": "C–O 1.90 Å", "log10_prefactor": 13.0}, {"step": "CHCO* → CO* + CH*", "times": "3", "rev-vdW-DF2": [-1.19, 0.24, 11.0, 11.4, 11.7], "r²SCAN+rVV10": [-1.33, 0.2, 11.4, 11.8, 12.0], "optB88-vdW": [-1.13, 0.32, 10.1, 10.7, 11.0], "RPBE": [-1.11, 0.31, 10.2, 10.8, 11.1], "bonds_at_the_saddle": "C–C 1.59 Å", "log10_prefactor": 13.5}, {"step": "CH* + O* → HCO*", "times": "3", "rev-vdW-DF2": [0.4, 1.68, -4.6, -1.5, 0.7], "r²SCAN+rVV10": [0.52, 1.84, -6.3, -2.9, -0.4], "optB88-vdW": [0.36, 1.69, -4.6, -1.5, 0.7], "RPBE": [0.28, 1.66, -4.4, -1.3, 0.9], "bonds_at_the_saddle": "C–O 1.81 Å", "log10_prefactor": 13.3}, {"step": "HCO* → CO* + H*", "times": "3", "rev-vdW-DF2": [-1.08, 0.34, 10.3, 10.8, 11.2], "r²SCAN+rVV10": [-1.15, 0.31, 10.7, 11.2, 11.5], "optB88-vdW": [-1.01, 0.39, 9.8, 10.4, 10.9], "RPBE": [-1.15, 0.35, 10.2, 10.8, 11.2], "bonds_at_the_saddle": "C–H 1.19 Å", "log10_prefactor": 13.9}, {"step": "C* + O* → CO*", "times": "3", "rev-vdW-DF2": [-0.96, 1.84, -6.1, -2.7, -0.3], "r²SCAN+rVV10": [-0.79, 2.03, -8.2, -4.4, -1.8], "optB88-vdW": [-1.0, 1.84, -6.1, -2.7, -0.3], "RPBE": [-1.24, 1.8, -5.7, -2.4, 0.0], "bonds_at_the_saddle": "C–O 1.86 Å", "log10_prefactor": 13.5}, {"step": "CO* + O* → CO2*", "times": "9", "rev-vdW-DF2": [0.95, 1.43, -2.1, 0.6, 2.5], "r²SCAN+rVV10": [1.12, 1.54, -3.2, -0.3, 1.7], "optB88-vdW": [0.86, 1.39, -1.6, 1.0, 2.9], "RPBE": [0.38, 1.36, -1.2, 1.3, 3.1], "bonds_at_the_saddle": "O–C 1.78 Å", "log10_prefactor": 13.2}, {"step": "CO2* → CO2(g)", "times": "9", "rev-vdW-DF2": [0.17, 0.17, 12.3, 12.4, 12.5], "r²SCAN+rVV10": [0.27, 0.27, 11.3, 11.6, 11.8], "optB88-vdW": [0.23, 0.23, 11.7, 11.9, 12.1], "RPBE": [-0.11, 0.0, 13.0, 13.1, 13.1], "log10_prefactor": 14.0}, {"step": "H* + O* → OH*", "times": "3", "rev-vdW-DF2": [0.29, 1.29, 0.6, 2.9, 4.5], "r²SCAN+rVV10": [0.29, 1.4, -0.6, 1.9, 3.7], "optB88-vdW": [0.25, 1.3, 0.4, 2.8, 4.4], "RPBE": [0.3, 1.27, 0.8, 3.1, 4.7], "bonds_at_the_saddle": "O–H 1.36 Å", "log10_prefactor": 14.2}, {"step": "2 OH* → H2O* + O*", "times": "3/2", "rev-vdW-DF2": [-0.26, 0.11, 12.1, 12.2, 12.2], "r²SCAN+rVV10": [-0.11, 0.26, 10.5, 10.9, 11.1], "optB88-vdW": [-0.26, 0.11, 12.1, 12.2, 12.2], "RPBE": [-0.53, 0.0, 13.0, 13.1, 13.1], "bonds_at_the_saddle": "O–H 1.32 Å, H–O 1.14 Å", "log10_prefactor": 13.2}, {"step": "H2O* → H2O(g)", "times": "3/2", "rev-vdW-DF2": [0.5, 0.5, 10.1, 10.8, 11.3], "r²SCAN+rVV10": [0.64, 0.64, 8.6, 9.6, 10.2], "optB88-vdW": [0.51, 0.51, 10.0, 10.7, 11.2], "RPBE": [0.08, 0.08, 13.0, 13.1, 13.1], "log10_prefactor": 15.2}]}, {"dose": "H2", "sum": "6 H2(g) + 6 O* → 6 H2O(g)", "steps": [{"step": "H2(g) → H2*", "times": "6", "rev-vdW-DF2": [-0.47, 0.0, 5.8, 5.7, 5.7], "r²SCAN+rVV10": [-0.65, 0.0, 5.8, 5.7, 5.7], "optB88-vdW": [-0.39, 0.0, 5.8, 5.7, 5.7], "RPBE": [-0.22, 0.0, 5.8, 5.7, 5.7]}, {"step": "H2* → 2 H*", "times": "6", "rev-vdW-DF2": [-0.57, 0.02, 13.0, 13.1, 13.1], "r²SCAN+rVV10": [-0.62, 0.01, 13.0, 13.1, 13.1], "optB88-vdW": [-0.53, 0.04, 13.0, 13.1, 13.1], "RPBE": [-0.53, 0.03, 13.0, 13.1, 13.1], "bonds_at_the_saddle": "H–H 1.17 Å", "log10_prefactor": 13.3}, {"step": "H* + O* → OH*", "times": "12", "values": "as above"}, {"step": "2 OH* → H2O* + O*", "times": "6", "values": "as above"}, {"step": "H2O* → H2O(g)", "times": "6", "values": "as above"}]}]}, "competing_reactions": {"fastest_steps_of_each_reactant_and_ligand": {"Rh(CH2CHCH2)3*": [{"step": "Rh(CH2CHCH2)3* → Rh(CH2CHCH2)2* + CH2CHCH2*", "values": "as above"}, {"step": "Rh(CH2CHCH2)3* → Rh(CH2CHCH2)2(CH2CHCH)* + H*", "rev-vdW-DF2": [-0.78, 0.2, 11.9, 12.2, 12.3], "r²SCAN+rVV10": [-0.87, 0.2, 11.9, 12.1, 12.3], "optB88-vdW": [-0.7, 0.23, 11.5, 11.8, 12.0], "RPBE": [-0.73, 0.22, 11.7, 12.0, 12.2], "bonds_at_the_saddle": "C–H 1.56 Å", "log10_prefactor": 13.9}, {"step": "Rh(CH2CHCH2)3* + H* → Rh(CH2CHCH2)2* + CH3CHCH2*", "note": "Its top isn't a converged saddle, but is held where a learned potential's was.", "rev-vdW-DF2": [-0.54, 0.28, 11.2, 11.8, 12.2], "r²SCAN+rVV10": [-0.57, 0.31, 10.8, 11.5, 12.0], "optB88-vdW": [-0.65, 0.24, 11.6, 12.2, 12.6], "RPBE": [-1.05, 0.05, 13.0, 13.1, 13.1], "log10_prefactor": 14.3}, {"step": "Rh(CH2CHCH2)3* → Rh(CH2CHCH2)3(g)", "rev-vdW-DF2": [2.86, 2.86, -12.1, -6.6, -2.8], "r²SCAN+rVV10": [3.39, 3.39, -17.6, -11.2, -6.8], "optB88-vdW": [2.84, 2.84, -11.9, -6.5, -2.7], "RPBE": [0.22, 0.22, 13.0, 13.1, 13.1], "log10_prefactor": 18.5}], "O2*": [{"step": "O2* → 2 O*", "values": "as above"}, {"step": "O2* → O2(g)", "rev-vdW-DF2": [1.7, 1.7, -1.0, 2.1, 4.2], "r²SCAN+rVV10": [1.71, 1.71, -1.1, 2.0, 4.1], "optB88-vdW": [1.73, 1.73, -1.3, 1.8, 3.9], "RPBE": [0.92, 0.92, 7.3, 8.9, 10.0], "log10_prefactor": 17.0}], "H2*": [{"step": "H2* → 2 H*", "values": "as above"}, {"step": "H2* → H2(g)", "values": "as above"}], "CH2CHCH2*": [{"step": "CH2CHCH2* → CH2CHCH* + H*", "values": "as above"}, {"step": "CH2CHCH2* + O* → CH2CHCH* + OH*", "rev-vdW-DF2": [0.35, 1.48, -1.2, 1.3, 3.0], "r²SCAN+rVV10": [0.28, 1.54, -1.8, 0.8, 2.6], "optB88-vdW": [0.43, 1.61, -2.6, 0.1, 2.0], "RPBE": [0.49, 1.65, -3.0, -0.2, 1.7], "bonds_at_the_saddle": "C–H 1.45 Å, H–O 1.30 Å", "log10_prefactor": 14.3}]}, "the_precursor_alone": {"about": "One dose and purge of the precursor on the clean face at 400 °C, in rev-vdW-DF2's simulation.", "gases_given_off_less_taken_up_per_nm2": {"H2(g)": 9.4, "C2H2(g)": 1.9, "Rh(CH2CHCH2)3(g)": -1.7}, "left_on_each_nm2": {"CCHC*": 3.6, "C2*": 0.53, "C*": 0.11}, "one_of_its_routes": "Rh(CH2CHCH2)3(g) → Rh(s) + 3 CCHC* + 6 H2(g)", "steps": [{"step": "Rh(CH2CHCH2)3(g) → Rh(CH2CHCH2)3*", "values": "as above"}, {"step": "Rh(CH2CHCH2)3* → Rh(CH2CHCH2)2* + CH2CHCH2*", "values": "as above"}, {"step": "Rh(CH2CHCH2)2* → Rh(CH2CHCH2)(CH2CHCH)* + H*", "values": "as above"}, {"step": "Rh(CH2CHCH2)(CH2CHCH)* → Rh(CH2CHCH2)* + CH2CHCH*", "values": "as above"}, {"step": "Rh(CH2CHCH2)* → Rh* + CH2CHCH2*", "values": "as above"}, {"step": "CH2CHCH2* → CH2CHCH* + H*", "times": "2", "values": "as above"}, {"step": "CH2CHCH* → CH2CHC* + H*", "times": "3", "values": "as above"}, {"step": "CH2CHC* → CHCHC* + H*", "times": "3", "values": "as above"}, {"step": "CHCHC* → CCHC* + H*", "times": "3", "values": "as above"}, {"step": "2 H* → H2*, with no saddle by assumption", "times": "6", "values": "as above"}, {"step": "H2* → H2(g)", "times": "6", "values": "as above"}, {"step": "Rh* → Rh(s)", "values": "as above"}]}, "by_thermodynamics": {"about": "Each reactant's most favourable overall reaction by itself or with the film, whatever its rate, among the calculated solids and this network's gases, by rev-vdW-DF2's free energy at 300 °C.", "Rh(CH2CHCH2)3": {"reaction": "Rh(CH2CHCH2)3(g) → Rh(s) + 21/4 C(s) + 15/4 CH4(g)", "electronic energy, and free energy at 200, 300 and 400 °C with each gas at 1 bar, in eV": {"rev-vdW-DF2": [-5.27, -6.95, -7.27, -7.58], "r²SCAN+rVV10": [-5.4, -7.09, -7.41, -7.71], "optB88-vdW": [-5.31, -6.99, -7.31, -7.62], "RPBE": [-4.77, -6.46, -6.78, -7.08]}, "agreement": "The functionals agree on the sign at 300 °C, where they differ by up to 0.63 eV, or 9% of its mean size."}, "O2": {"reaction": "Rh(s) + O2(g) → RhO2(s)", "electronic energy, and free energy at 200, 300 and 400 °C with each gas at 1 bar, in eV": {"rev-vdW-DF2": [-2.83, -1.84, -1.65, -1.45], "r²SCAN+rVV10": [-3.03, -2.04, -1.85, -1.66], "optB88-vdW": [-3.05, -2.07, -1.87, -1.68], "RPBE": [-1.83, -0.85, -0.65, -0.46]}, "agreement": "The functionals agree on the sign at 300 °C, where they differ by up to 1.22 eV, or 81% of its mean size."}, "H2": "none"}, "decomposition_in_the_gas": {"method": "Single points in Gaussian bases in our DFT code, on PBE0-D3(BJ) structures, for the single steps that a search with the learned potential OrbMol-v2 found likeliest. Saddles have transition-state theory's rates, and bonds that break without one a ceiling, from rejoining at every collision. The rates are for 10 Pa of the vapour in 100 Pa of N2, and are forward ones alone, so less is lost where the products rejoin. Surfaces, chains and routes of several steps aren't counted, and can be far faster. Against 5 measured rates of silanes' and aluminium alkyls' eliminations at high pressure, the rates were off by a mean factor of 18.1 in ωB97M-V, 19.8 in PBE0-D3(BJ) and 86.0 in r²SCAN-D4. As free-energy barriers, in ωB97M-V, 8 differences between them of over 0.2 eV (0.68 on average) were 29% off, and 100% had the right sign. So ωB97M-V missed our pass mark (tenfold, with differences under 50% off and 85% right in sign). No transition metal's rate was checked, nor the slowing at low pressure. These rates aren't in the simulation.", "Rh(CH2CHCH2)3": {"fastest_at_400_°C": "Rh(CH2CHCH2)3 → Rh(CH2CHCH2)2 + CH2CHCH2", "doubts": ["Some of these results are doubtful; see the notes after them."], "log10 of a ceiling on the calculated channels' forward rate per second at 200, 300 and 400 °C": {"ωB97M-V": [-1.8, 1.6, 3.9], "PBE0-D3(BJ)": [-2.3, 1.6, 4.2], "r²SCAN-D4": [-3.0, 1.0, 3.7], "ωB97M(2)": [-7.4, -2.7, 0.6], "CCSD(T)": [-5.3, -1.0, 2.1]}, "notes_on_the_results": {"doubts": ["The total lacks Rh(CH2CHCH2)3 → RhH(CH2CHCH2)2 + CH2CCH2, which has no rate but may be faster.", "ωB97M-V's energy of Rh(CH2CHCH2)3 → Rh(CH2CHCH2)2 + CH2CHCH2 is 34 kJ/mol below CCSD(T)'s 261 (both electronic), so the main value is unsure.", "The energy of Rh(CH2CHCH2)3 → Rh(CH2CHCH2)2 + CH2CHCH2 by ωB97M(2) lies 51 kJ/mol outside the other functionals' 221 to 227 (all electronic). Either side may be wrong."]}}, "O2": {"fastest_at_400_°C": "O2 → 2 O", "log10 of a ceiling on the calculated channels' forward rate per second at 200, 300 and 400 °C": {"ωB97M-V": [-48.3, -38.7, -32.0], "PBE0-D3(BJ)": [-49.1, -39.4, -32.5], "r²SCAN-D4": [-51.4, -41.2, -34.1], "ωB97M(2)": [-47.9, -38.4, -31.7], "CCSD(T)": [-45.8, -36.6, -30.2]}}, "H2": {"fastest_at_400_°C": "H2 → 2 H", "log10 of a ceiling on the calculated channels' forward rate per second at 200, 300 and 400 °C": {"ωB97M-V": [-39.8, -31.6, -25.8], "PBE0-D3(BJ)": [-38.0, -30.1, -24.5], "r²SCAN-D4": [-39.4, -31.3, -25.6], "ωB97M(2)": [-39.8, -31.6, -25.8], "CCSD(T)": [-40.2, -31.9, -26.1]}}}}, "simulated_growth": {"about": "Simulated every 25 °C. Growth is the metal's atoms a nm² in the last cycle, and counts from 0.15. It's unlimited, as in chemical vapour deposition, if it's over 30 or if a dose of the precursor by itself still deposits over a quarter as much after 200 to 1,900 s of it, on the shared steps, which lack any traps or routes that this cycle's add. That deposit may then still be changing, by tenfold or more. What one reactant deposits otherwise is named at about that share, and etching is a net loss of the metal. Such rates assume an endless supply of gas. Self-limited growth needn't be saturated, since the cycle may clear the residues that stop a reactant by itself. A window is where growth is self-limited, the metal's share of the deposit is within 9 at.% of the film's, the precursor doesn't go on depositing with its residues, and no foreign solid is named. One is named only if it's favoured at the end of every dose (in unlimited growth, of the precursor's), among the elements and the incomplete set of compounds, nearly all binary, that were calculated. The face also has to hold over one atom a nm² of each of its foreign elements, even if only in whole ligands, so a solid may be favoured within a window too. Of several, the one that gains most for each of its atoms is named, though another may be more stable. Where the cycles swing, and no solid passes that test in all of them, one that passes it in over half of them is named. Wherever growth passed those tests as self-limited, up to five cycles were also run with the precursor's dose 100 times as long, and likewise with that of any co-reactant with Al or Zn. The precursor's part of a deposit is its metal, and that co-reactant's is all the rest. Unless that part was then under 4.5 atoms a nm², or under 7.5 times the usual growth, whole runs followed with the dose 10 and 100 times as long, and one that swings gives its mean. A rise from one length to the next is steep if each usual dose's length adds over 0.15 atoms a nm², and over a quarter of the usual growth. Growth doesn't count as self-limited where that part passes 45 atoms a nm² (80 for the precursor on a metal, with a co-reactant of Si or B, or with one of Al or Zn where the precursor alone deposits under 0.15) with or after a steep rise, even if it then levels off. Where the hundredfold dose gave under 45, but over 13.5 and over 22.5 times the usual growth, a dose 1,000 times as long was run too, which counts only if its own rise is steep. All those runs start from the clean face, which a longer dose can poison sooner, so a rise can be missed. The amounts are given up to 400 °C, and not for the further runs. All four functionals put every checked deposition from a halide, a carbonyl or RuO4 too far uphill, by about half of its enthalpy's mean size, so a lack of growth, or etching, may be false even where they agree.", "doubt": "Its outcome depends on steps whose tops weren't found. As the precursor lands, a ligand already lets go of much of its hold on the metal, so its binding includes that, and its first barriers aren't those of the whole molecule. Whether a search finds such a form is partly chance, and can make similar precursors' binding differ by over 2 eV. The precursor's carbon has no sink in the model's main runs, so any that stays shuts the face, and limits the growth by assumption. A lack of deposition by the precursor alone, or a window's upper end, is therefore no sign that it's stable. In the other limit, if its carbon can also become graphite with no barrier, which may be too easy, the precursor alone first goes on depositing at 175 °C in rev-vdW-DF2. Only bare C atoms and chains become graphite, so any other fragments can jam the face, and delay that by over 100 K. RhO2 leaves as fast as its vapour pressure in the model allows at 350 to 400 °C in RPBE. That rate is an upper bound, and the pressure can be several powers of ten off, so any etching, onset or end of growth there is unsure. Up to 400 °C the film is etched as RhO2 in only some functionals (400 °C in RPBE), so that may be their error. At 400 °C that gas's vapour pressure is about 1e-16 Pa in rev-vdW-DF2, 1e-21 Pa in r²SCAN+rVV10, 1e-17 Pa in optB88-vdW and 1e-4 Pa in RPBE.", "rev-vdW-DF2": {"outcomes": {"50 °C": "self-limited growth, with solid C favoured", "75 °C": "no growth of Rh", "100 °C": "self-limited growth", "125 °C": "self-limited growth, with solid C favoured", "150 to 400 °C": "self-limited growth", "425 to 650 °C": "unlimited growth, with solid C favoured"}, "°C": [100, 150, 200, 250, 300, 350, 400], "Rh in a cycle": [0.42, 1.2, 1.3, 1.3, 1.4, 1.4, 1.7], "Rh from the precursor alone, with no sink for its carbon": [0, 0, 0, 0, 0.0053, 0.045, 0.34], "Rh from the precursor alone, if its residues can form solids, and its carbon graphite, with no barrier": [0, 0, 1.4, 2.3, 20, 260, 140000], "atoms a nm² in a cycle with longer doses of Rh(CH2CHCH2)3": {"375 °C": {"times as long": [1, 10, 100], "Rh": [1.5, 2.9, 17]}, "400 °C": {"times as long": [1, 10, 100, 1000], "Rh": [1.7, 5.2, 40, 390]}}, "still_changing_in_the_last_cycle": "75 °C", "earlier_cycles_that_did_grow_where_the_last_doesn't,_if_ten_or_more": {"75 °C": 47}, "where_the_layer_swings_from_cycle_to_cycle_so_that_the_last_ones'_mean_is_given": "150 °C", "C left in broken ligands by its first dose": [12, 12, 12, 12, 12, 12, 12]}, "r²SCAN+rVV10": {"outcomes": {"50 °C": "no growth of Rh, with solid Rh2O3 favoured", "75 to 425 °C": "self-limited growth", "450 to 650 °C": "unlimited growth, with solid C favoured"}, "°C": [100, 150, 200, 250, 300, 350, 400], "Rh in a cycle": [0.55, 1.0, 1.3, 1.3, 1.4, 1.4, 1.5], "Rh from the precursor alone, with no sink for its carbon": [0, 0, 0, 0, 0, 0.01, 0.074], "Rh from the precursor alone, if its residues can form solids, and its carbon graphite, with no barrier": [0, 0, 1.4, 1.6, 7.0, 75, 140000], "C left in broken ligands by its first dose": [12, 12, 12, 12, 12, 12, 12], "at_50_°C_where_the_cycles_give_no_growth": {"left_on_each_nm2": {"H*": 16, "O*": 8.7, "RhO(CH2CHCH2)*": 3.2}, "most_limiting_step": "H* + O* → OH*, in the dose and purge of H2. Its barrier on the bare face is 1.40 eV. Made ten times faster both ways, it raises the growth a few cycles later from 0.0073 to 0.39, the most of 15 tried that pile up no residue. Over the last 20 of 200 more cycles the mean growth is 0.35 with that haste, and 0.0073 without."}}, "optB88-vdW": {"outcomes": {"50 °C": "self-limited growth, with solid C favoured", "75 °C": "no growth of Rh, with solid C favoured", "100 °C": "no growth of Rh", "125 °C": "self-limited growth, with solid C favoured", "150 to 300 °C": "self-limited growth", "325 to 650 °C": "unlimited growth, with solid C favoured"}, "°C": [100, 150, 200, 250, 300, 350, 400], "Rh in a cycle": [0.12, 1.3, 1.3, 1.4, 1.8, 4.1, 7.0], "Rh from the precursor alone, with no sink for its carbon": [0, 0, 0, 0.029, 0.4, 2.7, 5.5], "Rh from the precursor alone, if its residues can form solids, and its carbon graphite, with no barrier": [0, 0.0058, 1.4, 3.6, 43, 470, 140000], "atoms a nm² in a cycle with longer doses of Rh(CH2CHCH2)3": {"275 °C": {"times as long": [1, 10, 100], "Rh": [1.5, 2.6, 14]}, "300 °C": {"times as long": [1, 10, 100, 1000], "Rh": [1.8, 5.4, 42, 410]}}, "still_changing_in_the_last_cycle": "50 to 75 °C", "earlier_cycles_that_did_grow_where_the_last_doesn't,_if_ten_or_more": {"75 °C": 11, "100 °C": 10}, "where_the_layer_swings_from_cycle_to_cycle_so_that_the_last_ones'_mean_is_given": "150 °C", "C left in broken ligands by its first dose": [12, 12, 12, 12, 12, 12, 12]}, "RPBE": {"outcomes": {"50 °C": "no growth of Rh, with solid C favoured", "75 °C": "no growth of Rh", "100 to 200 °C": "self-limited growth, with solid C favoured", "225 to 350 °C": "self-limited growth", "375 °C": "no growth of Rh", "400 to 650 °C": "etching"}, "°C": [100, 150, 200, 250, 300, 350, 400], "Rh in a cycle": [0.77, 0.39, 0.36, 0.48, 0.45, 0.36, -1.0], "Rh from the precursor alone, with no sink for its carbon": [0, 0, 0, 0, 0, 0.011, 0.046], "Rh from the precursor alone, if its residues can form solids, and its carbon graphite, with no barrier": [0, 1.1, 20, 34, 22, 16, 11], "C left in broken ligands by its first dose": [9.2, 7.8, 5.4, 4.3, 4.0, 3.9, 3.8], "at_75_°C_where_the_cycles_give_no_growth": {"left_on_each_nm2": {"O*": 6.8, "RhO(CH2CHCH2)*": 3.2}, "most_limiting_step": "H* + O* → OH*, in the dose and purge of H2. Its barrier on the bare face is 1.27 eV. Made ten times faster both ways, it raises the growth a few cycles later from 0.013 to 1, the most of 12 tried that pile up no residue. Over the last 20 of 200 more cycles the mean growth is 0.94 with that haste, and 0.013 without."}}, "rev-vdW-DF2, if every adsorbate crowds every other": {"50 °C": "no growth of Rh, with solid RhO2 favoured", "75 to 425 °C": "self-limited growth", "450 °C": "growth; the deposit rises steeply with a longer dose of Rh(CH2CHCH2)3, to several layers", "475 to 650 °C": "unlimited growth, with solid C favoured"}}, "one_simulated_cycle": {"about": "Cycle 3 of rev-vdW-DF2's simulation at 275 °C, on each nm². Only the largest amounts are given.", "doses": [{"dose": "Rh(CH2CHCH2)3", "gases_given_off_less_taken_up": {"H2(g)": 8.0, "Rh(CH2CHCH2)3(g)": -1.3, "C2H2(g)": 0.021}, "left_after_its_purge": {"CCHC*": 4.0}}, {"dose": "O2", "gases_given_off_less_taken_up": {"O2(g)": -20, "CO2(g)": 12, "H2O(g)": 1.9, "H2(g)": 0.14}, "left_after_its_purge": {"O*": 13}}, {"dose": "H2", "gases_given_off_less_taken_up": {"H2(g)": -13, "H2O(g)": 13}, "left_after_its_purge": {}}]}, "simulated_window_up_to_400_°C": {"rev-vdW-DF2": "100 and 150 to 400 °C", "r²SCAN+rVV10": "75 to 400 °C", "optB88-vdW": "150 to 300 °C", "RPBE": "225 to 350 °C", "agreement": "All have one, and share 225 to 300 °C.", "rev-vdW-DF2, if every adsorbate crowds every other": "75 to 400 °C", "rev-vdW-DF2, if the steps whose tops weren't found have no barrier": "50 to 100 and 150 to 400 °C", "what the precursor's own deposition leaves of each window if its carbon can also become graphite with no barrier": {"rev-vdW-DF2": "100 and 150 °C", "r²SCAN+rVV10": "75 to 175 °C", "optB88-vdW": "150 °C", "RPBE": "none"}, "caveat": "Within rev-vdW-DF2's window, a long dose of the precursor by itself favours solid C. It might go on decomposing on that solid, which the model can't show, so a real window may end far lower.", "solids_within_a_cycle": "At 275 °C rev-vdW-DF2 favours solid C after Rh(CH2CHCH2)3, by 1.17 eV an atom; and RhO2 after O2, by 0.39 eV an atom. The model keeps such atoms on top, for another dose to remove, so a real film may be less pure, or that solid.", "self-limited growth, without the window's other conditions": {"rev-vdW-DF2": "50 and 100 to 400 °C", "r²SCAN+rVV10": "75 to 400 °C", "optB88-vdW": "50 and 125 to 300 °C", "RPBE": "100 to 350 °C"}}}